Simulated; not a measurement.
{"material": "amorphous Si₆₅H₁₄N₁₁O₁₀ at 2.040 g/cm³", "family": "covalent amorphous films", "design": {"base": "Si", "second": "N", "second_percent": 11, "third": "O", "third_percent": 10, "fourth": "H", "fourth_percent": 14, "packing": 85}, "nominal_atomic_percent": {"H": 14.0, "N": 11.0, "O": 10.0, "Si": 65.0}, "method": "One cell of this glass, which learned potentials quenched from the melt and DFT then relaxed. One cell's values scatter about the glass's. Springs hindered gas molecules from forming while it was hot, and O from bonding to C or H. The density is an input. So fast a quench leaves far more dangling bonds than a real film has, and the composition may really crystallise or unmix. VASP then calculated the cells in r²SCAN+rVV10 at one k-point, without spin. A cell counts as relaxed if no force is over 0.15 eV/Å. A learned potential proposes how the ions follow a strain or a field, and directions in which it slides are pinned. That can leave one cell's modulus a fifth too high. The moduli are Voigt's averages, an upper bound. Neighbours are counted within 0.4 Å of the sum of their covalent radii but not across four-membered rings, and their means are over the atoms other than hydrogen. The mean bond length averages each kind of bond's median, and leaves out bonds to hydrogen. The formation energy is from the elements' crystals and molecules, whose runs had their own cutoff and k-meshes, with no correction. The electrons' responses are plain r²SCAN's. The spectrum is of independent electrons on a finer mesh, with the empty bands raised by HSE06's shift. The index is at 633 nm, from ε∞ in a finite field, with that spectrum's dispersion. A defect's absorption can pull a cell's index below √ε∞.", "check_against_measurements": {"summary": "Against measurements on deposited films, at their measured densities, this method's mean error, and its root-mean-square error in a change, were: Young's modulus 15% high and 31% (9 cases, and 4 with no value); index 31% high and 76% (10 cases, and 7 with no value); dielectric constant κ 4% low and 23% (13 cases, and 1 with no value). Over amorphous materials of all sorts, they were 1% high and 2% for 50 bond lengths, and 1% high and 13% for 53 coordination numbers. The index did no better than predicting no change. No formation energy or thermal conductivity was compared.", "properties": {"Young's modulus": {"bar": "missed, with an error in a change of 31%, against a bar of 22% and 143% for predicting no change", "least_change_taken_as_resolved": "37%"}, "dielectric constant κ": {"bar": "missed, with an error in a change of 23%, against a bar of 15% and 40% for predicting no change", "least_change_taken_as_resolved": "27%"}, "mean bond length": {"bar": "missed, with an error in a change of 2.7% among films, against a bar of 2% and 22% for predicting no change", "least_change_taken_as_resolved": "4%"}, "mean coordination number": {"bar": "missed, with an error in a change of 13% (15% among films), against a bar of 10% and 69% for predicting no change", "least_change_taken_as_resolved": "17%"}}, "failed": {"refractive index": "an error in a change of 76%, against a bar of 3.5% and 18% for predicting no change"}}, "atoms_in_the_cell": {"H": 16, "N": 12, "O": 11, "Si": 72}, "density_g_per_cm3": 2.04, "youngs_modulus_gpa": 82.158, "mean_coordination": 3.621, "mean_bond_length_angstrom": 2.159, "formation_energy_ev_per_atom": -0.398, "pressure_gpa": -1.88, "bulk_modulus_gpa": 50.298, "shear_modulus_gpa": 33.458, "hse06_gap_between_levels_at_gamma_ev": 0.649, "failures": ["It gave no response to a field. Its ε∞ was very uneven or far too large, as a level in the gap can make it, and is left out."], "structure_from_the_learned_potential": {"cubic_cell_side_angstrom": 12.47, "positions_angstrom": {"H": [[4.24, 10.799, 8.689], [0.124, 9.288, 9.493], [8.099, 2.037, 7.417], [2.595, 0.526, 2.201], [8.401, 1.163, 0.366], [8.672, 3.929, 3.148], [0.516, 10.214, 0.086], [4.773, 9.462, 11.908], [8.349, 7.605, 0.436], [1.861, 11.17, 12.464], [9.049, 2.42, 9.522], [10.62, 4.956, 2.414], [2.999, 7.839, 10.467], [7.376, 1.426, 10.963], [1.427, 10.03, 8.216], [3.647, 0.616, 5.014]], "N": [[7.635, 5.021, 7.032], [1.525, 10.229, 0.153], [12.275, 6.9, 1.657], [4.061, 9.706, 6.375], [0.076, 4.26, 0.935], [12.196, 4.622, 10.654], [11.102, 7.293, 10.18], [10.205, 5.722, 12.436], [9.567, 5.014, 9.847], [1.755, 10.903, 7.814], [1.434, 6.296, 11.929], [12.418, 12.413, 2.223]], "O": [[11.741, 11.979, 7.303], [1.937, 1.184, 11.281], [2.118, 3.715, 11.585], [3.476, 4.157, 2.043], [11.888, 0.789, 11.979], [5.928, 4.084, 1.045], [5.171, 2.005, 2.438], [4.031, 2.473, 10.234], [6.005, 4.201, 9.382], [3.958, 2.28, 0.299], [0.3, 12.411, 9.652]], "Si": [[5.719, 11.706, 4.218], [9.286, 9.73, 8.344], [3.033, 5.747, 2.345], [11.426, 0.879, 1.106], [0.687, 12.24, 8.067], [9.126, 0.43, 1.442], [9.048, 8.72, 4.801], [11.25, 11.577, 5.758], [4.006, 10.036, 4.638], [1.797, 9.818, 3.667], [11.61, 7.721, 3.044], [0.88, 7.916, 4.762], [9.223, 4.245, 6.842], [10.266, 9.729, 2.92], [1.191, 3.8, 7.685], [4.641, 6.438, 7.626], [1.292, 1.044, 2.698], [2.892, 5.238, 8.753], [6.937, 10.666, 10.279], [2.163, 5.911, 4.55], [12.364, 2.838, 1.971], [4.642, 3.176, 1.466], [7.451, 0.397, 9.894], [10.545, 9.418, 6.419], [5.336, 8.636, 6.98], [4.262, 5.39, 5.565], [8.084, 5.263, 3.459], [3.62, 0.65, 6.501], [5.417, 3.368, 5.32], [3.447, 10.959, 7.437], [1.936, 6.808, 10.312], [6.992, 9.965, 7.996], [8.847, 9.931, 11.516], [2.292, 9.24, 1.344], [8.456, 6.182, 12.445], [5.079, 2.232, 7.284], [6.011, 1.587, 3.783], [7.153, 11.702, 6.268], [0.372, 1.174, 10.708], [11.74, 2.84, 4.307], [0.554, 1.003, 4.919], [12.077, 7.715, 6.838], [9.587, 2.49, 5.212], [4.501, 3.545, 9.094], [7.002, 1.081, 7.721], [9.543, 8.132, 10.042], [8.38, 1.33, 3.521], [6.849, 7.81, 5.351], [8.219, 6.154, 10.072], [9.179, 0.139, 5.395], [0.38, 4.533, 5.548], [8.61, 10.561, 1.363], [11.336, 5.491, 1.261], [9.871, 6.643, 4.139], [0.036, 7.811, 9.268], [3.015, 2.383, 11.478], [1.581, 1.58, 6.947], [12.204, 11.151, 3.424], [12.171, 3.262, 9.519], [6.659, 5.427, 8.446], [9.864, 3.537, 8.974], [6.752, 5.478, 1.492], [4.994, 7.068, 1.858], [9.386, 11.543, 9.905], [10.919, 5.783, 6.05], [4.648, 9.244, 0.92], [0.874, 4.665, 11.932], [6.845, 5.356, 5.457], [5.552, 8.495, 3.61], [6.393, 10.288, 2.337], [1.471, 7.0, 1.064], [10.834, 5.669, 10.791]]}}, "structure_relaxed_by_dft": {"cubic_cell_side_angstrom": 12.47, "positions_angstrom": {"H": [[4.159, 10.712, 8.758], [0.108, 9.284, 9.45], [8.06, 2.065, 7.415], [2.628, 0.523, 2.127], [8.393, 1.184, 0.337], [8.723, 3.963, 3.094], [0.533, 10.185, 0.012], [4.767, 9.512, 11.968], [8.394, 7.606, 0.48], [1.85, 11.192, 0.011], [9.073, 2.399, 9.568], [10.612, 4.945, 2.403], [3.001, 7.858, 10.43], [7.346, 1.431, 10.957], [1.343, 10.009, 8.252], [3.699, 0.494, 5.08]], "N": [[7.695, 4.994, 7.068], [1.532, 10.242, 0.167], [12.271, 6.925, 1.648], [4.043, 9.667, 6.401], [0.098, 4.294, 0.927], [12.219, 4.627, 10.648], [11.109, 7.292, 10.162], [10.206, 5.726, 12.425], [9.578, 5.006, 9.844], [1.696, 10.859, 7.812], [1.438, 6.324, 11.909], [12.423, 12.427, 2.213]], "O": [[11.699, 12.011, 7.271], [1.921, 1.2, 11.307], [2.153, 3.74, 11.582], [3.442, 4.168, 2.014], [11.876, 0.76, 11.973], [5.929, 4.092, 1.084], [5.121, 2.034, 2.486], [4.026, 2.447, 10.229], [6.017, 4.132, 9.347], [3.976, 2.289, 0.296], [0.289, 12.439, 9.627]], "Si": [[5.719, 11.74, 4.254], [9.28, 9.749, 8.338], [3.018, 5.757, 2.335], [11.419, 0.9, 1.1], [0.661, 12.226, 8.041], [9.115, 0.464, 1.427], [8.995, 8.73, 4.81], [11.161, 11.532, 5.775], [4.038, 10.028, 4.66], [1.811, 9.839, 3.715], [11.615, 7.749, 3.044], [0.881, 7.906, 4.752], [9.269, 4.221, 6.864], [10.261, 9.768, 2.996], [1.197, 3.786, 7.66], [4.653, 6.37, 7.551], [1.321, 1.038, 2.633], [2.909, 5.23, 8.74], [6.929, 10.662, 10.281], [2.132, 5.89, 4.541], [12.403, 2.857, 1.928], [4.629, 3.188, 1.478], [7.455, 0.4, 9.894], [10.53, 9.354, 6.415], [5.322, 8.59, 7.019], [4.367, 5.542, 5.332], [8.086, 5.261, 3.46], [3.608, 0.573, 6.565], [5.421, 3.423, 5.364], [3.402, 10.892, 7.486], [1.937, 6.821, 10.288], [6.998, 9.946, 7.993], [8.864, 9.939, 11.517], [2.283, 9.267, 1.385], [8.454, 6.187, 12.452], [5.026, 2.201, 7.267], [5.971, 1.635, 3.833], [7.131, 11.701, 6.296], [0.364, 1.181, 10.713], [11.739, 2.837, 4.25], [0.614, 1.048, 4.871], [12.081, 7.676, 6.819], [9.591, 2.486, 5.192], [4.497, 3.505, 9.077], [6.969, 1.102, 7.728], [9.548, 8.148, 10.035], [8.362, 1.342, 3.518], [6.839, 7.751, 5.405], [8.241, 6.153, 10.066], [9.138, 0.134, 5.38], [0.367, 4.519, 5.507], [8.636, 10.584, 1.376], [11.331, 5.512, 1.258], [9.853, 6.667, 4.116], [0.032, 7.802, 9.234], [3.021, 2.385, 11.485], [1.583, 1.558, 6.945], [12.258, 11.234, 3.503], [12.188, 3.258, 9.523], [6.67, 5.392, 8.451], [9.876, 3.514, 9.0], [6.748, 5.491, 1.501], [4.988, 7.076, 1.881], [9.396, 11.546, 9.907], [10.906, 5.761, 6.025], [4.658, 9.264, 0.973], [0.902, 4.687, 11.92], [6.891, 5.312, 5.482], [5.596, 8.482, 3.628], [6.414, 10.321, 2.373], [1.475, 7.014, 1.058], [10.847, 5.671, 10.781]]}}, "run_times": ["melt and quenches on learned NEPs in LAMMPS, and an anneal on PET-MAD-S 1.6, 6 runs (111 to 114 atoms): 4,731 to 9,011 s each on 4 vCPUs (AMD EPYC).", "r²SCAN+rVV10 relaxation in VASP, 6 runs (111 to 114 atoms): 609 to 2,581 s each on 16 vCPUs (AMD EPYC).", "r²SCAN response to a field in VASP, with no result: 8,087 s on 16 vCPUs (AMD EPYC).", "r²SCAN+rVV10 elastic constants in VASP, 6 runs (111 to 114 atoms): 771 to 1,493 s each on 16 vCPUs (AMD EPYC, Intel Xeon).", "HSE06 levels in VASP, 4 runs (111 to 112 atoms): 106 to 212 s each on 16 vCPUs (AMD EPYC, Intel Xeon).", "r²SCAN optical spectrum in VASP, 4 runs (111 to 112 atoms): 453 to 1,111 s each on 16 vCPUs (AMD EPYC).", "r²SCAN response to a field in VASP, 3 runs (111 to 112 atoms): 1,497 to 3,035 s each on 16 vCPUs (AMD EPYC, Intel Xeon).", "r²SCAN+rVV10 force constants in VASP, 3 runs (111 to 112 atoms): 628 to 1,133 s each on 16 vCPUs (AMD EPYC).", "r²SCAN response to a field in VASP (again, by damped steps, as the Born charges had missed their sum rule), 2 runs (111 to 112 atoms): 3,240 to 5,696 s each on 16 vCPUs (AMD EPYC, Intel Xeon)."]}